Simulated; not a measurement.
{"formula": "HgCl", "space_group": "I4/mmm", "property": "an insulator's quasiparticle gap, as photoemission measures it", "method": {"name": "G₀W₀, starting from the crystal as relaxed in r²SCAN+rVV10", "program": "dft", "settings": {"start": "HSE06"}, "as_run": ["G₀W₀ from HSE06, by the DFT code, on the structure that r²SCAN+rVV10 relaxed in the DFT code, with the screening's full dependence on frequency and without spin–orbit coupling or phonons."], "by_quantity": ["band gap, least direct gap: G₀W₀ from HSE06"], "in_general": "One step of many-body perturbation theory corrects a starting functional's band edges for screened exchange and correlation. Excitons, phonons and spin–orbit coupling, which usually lower absorption edges, are left out. Started from r²SCAN it averaged 0.1 eV above 24 simple solids' measured gaps, and started from HSE06 0.3, scattering by 0.2. From r²SCAN, shallow filled d levels left gaps too narrow, by 1.4 eV in CuCl and 0.5 in ZnO, probably partly because our basis is incomplete. The DFT code calculates the quasiparticle levels. Our own scripts extrapolate them in plane waves and k-points, interpolate the corrections onto the crystal's denser bands, and for heavy atoms may estimate spin–orbit coupling from its effect in r²SCAN."}, "notes": ["G₀W₀ from HSE06, by the DFT code, on the structure that r²SCAN+rVV10 relaxed in the DFT code, with the screening's full dependence on frequency and without spin–orbit coupling or phonons."], "caution": "Some of these results are doubtful; see the notes after them.", "structure": {"cell": {"a": 4.411, "c": 11.014}, "sites": [["Hg", "4e", 0, 0, 0.1161], ["Cl", "4e", 0, 0, 0.3389]], "relaxed_in": "r²SCAN+rVV10", "starting_structure": "a measured one from the Crystallography Open Database"}, "values": {"band_gap_by_G₀W₀_from_HSE06_in_eV": 4.25, "least_direct_gap_by_G₀W₀_from_HSE06_in_eV": 4.77, "excess_of_the_least_direct_gap_over_the_band_gap_by_G₀W₀_from_HSE06_in_eV": 0.52}, "notes_on_the_results": {"notes": ["Band gap by G₀W₀: 4.25 eV, indirect, from the zone-boundary point k = (0.5, 0, 0.5) to a point near k = (0, 0, 0.73). The least direct gap is 4.77 eV, at a point near k = (0, 0, 0.85). Here k is in the reciprocal axes of the conventional cell.", "In HSE06, G₀W₀'s two edge states lie 3.31 eV apart. With bare exact exchange in place of HSE06's exchange and correlation they would lie 9.0 eV apart, so screening takes back 4.7 eV. The quasiparticles' weights Z are 0.81 at the top and 0.82 at the bottom.", "Convergence: 64 k-points, with the screening and the empty bands cut off at 100 eV, give an unconverged 4.24 eV. Extrapolating the mesh, from 32 and 64 points, changes that by −0.02 eV. Extrapolating the basis, by runs with harder PAW files and cutoffs of up to 260 eV on a coarser mesh, from r²SCAN, and by a remainder that is fitted to higher cutoffs in small cells, changes it by +0.03 eV. An edge lies between the mesh's points, where the correction is interpolated. The numerical error is about ±0.11 eV, mostly from interpolating between the mesh's k-points."], "on_the_method": {"caveats": ["An edge lies between the mesh's points, where the correction is interpolated. The numerical error is about ±0.11 eV, mostly from interpolating between the mesh's k-points."], "uncertainty_of_the_calculation": {"band gap": "0.11 eV"}}}, "run_times": {"this_calculation": ["G₀W₀@HSE06 quasiparticle energies with their ground state, 2 runs (4 atoms, 270 bands, 100 eV screening cutoff): 2.5 min (32 k-points) and 6.5 min (4×4×4 k-mesh) on 4 vCPUs (Intel Xeon).", "G₀W₀@r²SCAN quasiparticle energies with their ground state, 4 runs (4 atoms, 16 k-points): from 46 s (270 bands, 100 eV screening cutoff) to 11 min (1,047 bands, 260 eV screening cutoff) on 4 vCPUs (Intel Xeon), summing to 16 min.", "r²SCAN+rVV10 single point with band energies (4 atoms, 75 k-points, bands at 3 k-points): 3 s on 4 vCPUs (Intel Xeon).", "r²SCAN single point, 2 runs (4 atoms): 3 s (75 k-points) and 11 s (400 k-points) on 4 vCPUs (Intel Xeon).", "r²SCAN single point with band energies, 4 runs (4 atoms, 75 k-points): from 3 s (bands at 3 k-points) to 18 s (bands at 62 k-points) on 4 vCPUs (Intel Xeon), summing to 34 s.", "r²SCAN+SOC single point with band energies (4 atoms, 75 k-points, with a search for the band edges over many further k-points): 16 s on 16 vCPUs (Intel Xeon).", "Together these used 1.8 vCPU-hours."]}}